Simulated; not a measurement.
{"formula": "V2WMo", "space_group": "P4/mmm", "property": "electric field gradients and quadrupole couplings", "method": {"name": "r²SCAN", "program": "dft", "known_error": "In our tests on 74 crystals, 83 quadrupole couplings of various elements lay typically 10% from the measured ones, and within 25% four times in five, though small ones can be far off."}, "notes": ["The gradients are for atoms at rest. Vzz is the tensor's principal value of largest size. A coupling is the size of eQVzz/h, for the isotope's tabulated quadrupole moment Q (Stone, IAEA, INDC(NDS)-0833, 2021).", "Spin–orbit coupling is left out, which can move the gradients at and beside W. In our tests it moved some heavy elements' by next to nothing, and Bi's in Bi₂Se₃ by over half.", "We haven't compared a gradient at W with measurement, so the known error doesn't cover it."], "caution": "Some of these results are doubtful; see the notes after them.", "values": {"sites": {"V": {"Vzz_1e21_V_per_m2": -0.94, "asymmetry": 0.98, "isotope": "51V", "quadrupole_coupling_size_MHz": 1.18, "highest_NQR_line_MHz": 0.226}, "W": {"Vzz_1e21_V_per_m2": -2.5, "asymmetry": 0.0}, "Mo": {"Vzz_1e21_V_per_m2": 1.03, "asymmetry": 0.0, "isotope": "95Mo", "quadrupole_coupling_size_MHz": 0.55, "highest_NQR_line_MHz": 0.165}}}, "structure": {"cell": {"a": 4.329, "c": 3.061}, "sites": [["V", "2e", 0, 0.5, 0.5], ["W", "1a", 0, 0, 0], ["Mo", "1c", 0.5, 0.5, 0]], "relaxed_in": "r²SCAN", "starting_structure": "a calculated one from the Alexandria database"}, "ground_state": {"method": "r²SCAN", "program": "dft", "energy_above_hull_meV_per_atom": 8, "magnetic_order": "none"}, "notes_on_the_results": {"notes": ["By Löwdin's projections, V's d orbitals hold 3.95 electrons, and dxy + dx²−y² − (dxz + dyz)/2 − dz² is −0.04, with z along the axis of Vzz. These counts move charge from anions to cations, so they compare only between sites with like neighbours, and to about 0.03 electron. A positive imbalance makes Vzz more positive, but uneven p orbitals, which aren't counted, often outweigh it.", "At W and Mo, a coarser mesh of k-points may change the gradient by up to a quarter, or by 0.04 × 10²¹ V/m² where it is small.", "Where the asymmetry is near 1, Vzz's sign and axis say little."]}, "run_times": {"this_property": ["r²SCAN single point with electric field gradients (4 atoms, 16,848 k-points): 20 s on 16 vCPUs (Intel Xeon).", "r²SCAN single point with electric field gradients (4 atoms, 6,800 k-points): 34 s on 4 vCPUs (Intel Xeon).", "r²SCAN single point (4 atoms, 3,630 k-points): 29 s on 4 vCPUs (Intel Xeon).", "Together these used 9.5 vCPU-minutes."]}}